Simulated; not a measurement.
{"material": "amorphous Hf₅₀Lu₂₈La₂₂ oxide", "nominal_atomic_percent": {"Hf": 18.18, "La": 8.0, "Lu": 10.18, "O": 63.64}, "how_its_cells_were_made": "The learned potential PET-MAD-S 1.6 cooled 6 melts of about 99 atoms (starting temperature 4400 to 4500 K) at 97 to 99 K/ps, with its pressure corrected to DFT's, to 45% of their starting temperature, and then to 300 K in a few ps. VASP, in r²SCAN+rVV10 without spin, then relaxed each glass's atoms and volume at 0 K. Springs kept the hot anions from pairing. So fast a quench leaves more disorder than a real glass has, and the composition may really crystallise or unmix.", "cell": "Number 1 of 6. One cell's values scatter about the glass's.", "atoms_in_the_cell": {"Hf": 18, "La": 8, "Lu": 10, "O": 63}, "structure": {"method": "A learned potential's quench, last relaxed in r²SCAN+rVV10 by our DFT code.", "cubic_cell_side_angstrom": 11.118, "positions_angstrom": {"Hf": [[11.04, 5.24, 2.58], [8.58, 9.9, 2.19], [9.49, 0.17, 4.95], [7.42, 1.25, 8.24], [7.29, 7.59, 9.44], [5.71, 9.36, 3.97], [4.2, 10.81, 7.51], [1.98, 8.32, 7.43], [2.78, 8.66, 1.79], [1.52, 3.04, 0.88], [5.27, 6.72, 6.87], [10.23, 10.48, 8.65], [7.3, 9.32, 6.74], [1.33, 3.01, 4.24], [10.91, 8.12, 10.85], [0.38, 8.2, 4.12], [9.25, 5.38, 0.13], [4.48, 3.22, 6.12]], "La": [[3.97, 2.9, 9.68], [10.72, 3.0, 9.09], [5.53, 10.75, 10.75], [8.43, 1.9, 0.65], [9.6, 3.72, 5.78], [3.57, 5.78, 3.34], [1.73, 5.14, 6.89], [6.92, 4.37, 8.59]], "Lu": [[8.12, 7.06, 4.3], [1.93, 10.76, 10.37], [5.99, 7.09, 1.33], [7.12, 3.96, 3.25], [0.58, 0.42, 2.6], [9.89, 7.15, 7.59], [6.51, 1.04, 5.0], [4.51, 1.85, 2.5], [1.31, 0.76, 6.56], [3.72, 7.41, 9.96]], "O": [[8.15, 5.07, 4.79], [8.56, 2.89, 7.65], [2.42, 1.74, 3.12], [10.79, 3.86, 0.22], [5.3, 0.06, 3.3], [3.37, 9.23, 8.78], [6.12, 10.78, 8.39], [6.06, 2.15, 6.94], [1.67, 7.13, 2.99], [10.13, 6.93, 3.52], [7.11, 8.37, 2.7], [3.6, 2.8, 0.8], [1.91, 4.56, 2.27], [0.2, 8.61, 8.52], [5.25, 6.17, 8.93], [3.01, 4.06, 4.95], [3.51, 1.37, 6.55], [9.1, 0.9, 9.38], [2.19, 6.72, 8.67], [6.58, 2.48, 1.79], [5.69, 4.9, 6.28], [8.41, 1.96, 4.6], [10.56, 10.72, 6.6], [9.63, 8.67, 1.13], [7.68, 10.33, 4.24], [0.76, 0.64, 8.63], [3.68, 0.63, 9.32], [10.18, 9.73, 3.83], [3.42, 7.1, 6.3], [9.47, 7.02, 9.85], [8.5, 9.11, 8.52], [2.52, 10.06, 6.51], [7.79, 6.34, 7.91], [0.04, 3.02, 2.65], [9.55, 0.55, 2.34], [0.87, 2.89, 6.4], [5.83, 8.43, 10.66], [5.41, 2.8, 4.24], [3.54, 10.28, 0.83], [1.8, 8.48, 11.12], [7.5, 10.8, 0.82], [5.88, 5.58, 2.81], [6.27, 7.84, 5.36], [1.53, 9.66, 3.0], [3.62, 4.03, 7.71], [3.86, 6.92, 0.95], [0.65, 7.57, 6.03], [6.04, 8.32, 7.91], [10.9, 10.14, 10.5], [0.36, 4.83, 4.56], [6.45, 2.02, 9.85], [8.05, 0.13, 6.58], [10.59, 5.1, 7.63], [1.77, 3.28, 9.98], [7.3, 6.18, 11.0], [8.93, 4.8, 2.04], [10.97, 6.37, 0.84], [1.15, 1.08, 0.65], [5.5, 10.28, 5.88], [8.61, 3.87, 10.13], [8.81, 8.16, 5.99], [0.18, 1.19, 4.63], [4.35, 8.26, 3.08]]}}, "density": {"method": "The volume that VASP's r²SCAN+rVV10 gave after the learned potential's quench.", "known_error": "It was 4% from the measured density (root mean square) in 45 oxide glasses and dense films.", "g_per_cm3": 8.56}, "thermal_conductivity": {"method": "Calculated by the harmonic theory of Allen and Feldman, in r²SCAN+rVV10 without spin, by our plane-wave PAW DFT code. That relaxed the cell's atoms again at its volume, to 0.003 eV/Å, and found its force constants by perturbation theory, at 500 eV and Γ. They were interpolated to 4×4×4 wavevectors, with the long-ranged forces of the Born charges. A mode's diffusivity sums its couplings to the others by the heat flux, and we gave that sum's delta function a Gaussian's standard deviation of 0.99 meV, which is four spacings of the lower half of the modes. The modes have Bose–Einstein statistics, and the structure is frozen at every temperature. Anharmonicity, the long free paths of sound waves, any electrons' heat and a film's interfaces are left out.", "known_error": "It usually reads low, and it failed its check on films. For about 55 bulk oxide glasses at room temperature, it gave a median 0.8 of the measured value, and 0.65 to 1.1 for eight in ten. About a quarter of those were measured as diffusivities, which we multiplied by our own heat capacities. For 19 oxide and nitride films the median was 0.8 too, but that range was 0.5 to 1.6, and it predicted the changes between one laboratory's films no better than assuming none. In–Zn and In–Ga–Zn oxides read 0.45 to 0.75, and no oxide of Hf or Zr could be checked. Other temperatures are nearly unchecked, and the cold values can be much lower still, as Si₃N₄'s was at 100 K.", "at_300_k_w_per_m_k": 0.758, "along_x_y_and_z_at_300_k_w_per_m_k": [0.809, 0.753, 0.712], "by_temperature_w_per_m_k": {"100 K": 0.406, "150 K": 0.542, "200 K": 0.641, "250 K": 0.71, "300 K": 0.758, "400 K": 0.817, "500 K": 0.849, "600 K": 0.868}}, "dielectric_response": {"method": "Perturbation theory in r²SCAN+rVV10 by our DFT code, on a shifted 2×2×2 mesh, with the ions' part from the harmonic modes at Γ. One soft mode can dominate that part in a cell.", "known_error": "These weren't themselves checked against measurements. In 356 oxide cells both constants were a median 2% above those of a method in VASP, whose static constant erred by about 25% against measured oxides. That one was 1.6 to 1.8 times too high for five of nine films with much La or Zr, and only 0.4 to 0.6 of the four highest measured constants, those of Nb₂O₅, SrTa₂O₆, LaLuO₃ and a bismuth borate.", "electronic_dielectric_constant": 4.18, "static_dielectric_constant": 19.6, "mean_born_charges_e": {"Hf": 4.83, "La": 4.19, "Lu": 3.69, "O": -2.5}}, "run_times": ["r²SCAN+rVV10 relaxation, perturbation theory with a field and Allen–Feldman sums in our DFT code (99 atoms): 934 s on 16 vCPUs (AMD EPYC)."]}